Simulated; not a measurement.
{"formula": "CaNiRh2B", "space_group": "P4/mmm", "property": "orbital make-up of the electronic states", "method": {"name": "r²SCAN, with Löwdin's projections of the states", "program": "our DFT code", "known_error": "In our tests on 61 crystals, our DFT code and VASP agreed within 0.05 eV on a centre and 1 point on a share nine times in ten, but another choice of orbitals often changes a share by 10 to 60% of itself, and typically moves a centre by 0.1 eV, or by 0.3 for an early metal's d and 0.7 for a metal's p."}, "notes": ["Our DFT code projects the states on free atoms' orbitals, made orthogonal by Löwdin's method, and our own script averages over energy, so counts and shares are approximate.", "A shell's centre is the mean energy of the middle 80% of its filled states, over all its element's atoms, and its marks are the means around their 10% and 90% points. Its count includes its share of the bonds, so a formally empty shell has one too.", "Energies are from the Fermi level, and states are counted down to −12 eV, or −17 for B 2p. A shell may have gaps between its marks, so its centre is a mean and needn't be a level. Weight in a distant band can pull a mark far out, and the centre too.", "Densities of states are of both spins, and are converged to about 5%, except beside narrow peaks and in dips. Those at the Fermi level are averaged over about 0.1 eV, so beside a steep edge they take in its tail.", "The rest of the states lies in shells that aren't named, such as most elements' outer s, or in no orbital, as between the atoms. Most metals' empty p shells aren't projected on, so their neighbours' counts and shares take in part of that weight.", "The empty d shell of Ca is projected on for the shares, and not for the counts.", "The d shell of Ca is wide enough to take in part of the neighbours' states, so its weight at the Fermi level can be too high.", "The remaining notes are on the crystal's structure and ground state.", "r²SCAN can give a metal moments that are too large, or that the real one lacks, and can choose the wrong order."], "values": {"filled_shells": {"Ni 3d": {"electrons_per_atom": 8.8, "centre_eV": -1.75, "lower_mark_eV": -3.4, "upper_mark_eV": -0.6}, "Rh 4d": {"electrons_per_atom": 8.5, "centre_eV": -2.27, "lower_mark_eV": -4.6, "upper_mark_eV": -0.7}, "B 2p": {"electrons_per_atom": 2.6, "centre_eV": -4.06, "lower_mark_eV": -5.7, "upper_mark_eV": -1.2}}, "states_at_the_fermi_level_per_eV_per_atom": 0.52, "mean_states_per_eV_per_atom_in_ranges_from_the_fermi_level": {"−1.5 to 0 eV": 1.35, "−0.3 to 0 eV": 0.48, "0 to 0.3 eV": 0.55, "0 to 1.5 eV": 0.3}, "shares_at_the_fermi_level_percent": {"Rh 4d": 50, "Ni 3d": 37, "Ca 3d": 4, "B 2p": 2, "the rest": 8}, "states_at_the_fermi_level_per_eV_per_atom_of_its_element": {"Ca 3d": 0.091, "Ni 3d": 0.94, "Rh 4d": 0.64, "B 2p": 0.056}}, "structure": {"cell": {"a": 4.17, "c": 3.977}, "sites": [["Ca", "1a", 0, 0, 0], ["Ni", "1c", 0.5, 0.5, 0], ["Rh", "2e", 0, 0.5, 0.5], ["B", "1d", 0.5, 0.5, 0.5]], "relaxed_in": "r²SCAN", "starting_structure": "a calculated one from the Alexandria database"}, "ground_state": {"method": "r²SCAN", "program": "our DFT code", "energy_above_hull_meV_per_atom": 89, "magnetic_order": "ferromagnetic"}, "notes_on_the_results": {"notes": ["Within 1.5 eV of the Fermi level the density of states, per eV and atom and averaged over about 0.1 eV, is highest (1.97) at −1.25 eV. Within 1.5 eV of the Fermi level it is lowest (0.075) at +0.60 eV."]}, "run_times": {"this_property": ["Our DFT code, r²SCAN single point with density of states, 2 runs (5 atoms, 9×9×9 k-mesh, 4,352-point k-mesh for the density of states, spin-polarised): 16 to 19 s each on 16 vCPUs (AMD EPYC).", "Of these, the runs added for the analysis of the shells (methods run: r²SCAN) used 5.1 vCPU-minutes.", "Of these, the runs added for the analysis of the Fermi level (methods run: r²SCAN) used 4.3 vCPU-minutes.", "A calculation may also rest on runs that weren't added for it."]}}